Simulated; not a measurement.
{"formula": "TiTe5", "space_group": "Cm", "property": "spin–orbit splittings at the band edges", "method": {"name": "r²SCAN with spin–orbit coupling", "program": "dft", "known_error": "In our tests on 11 semiconductors with no atom heavier than tellurium, r²SCAN's split-off energies were typically 5% under the measured ones (in Carrier and Wei, arXiv:cond-mat/0403409), while its gaps are usually too narrow, and its spin splittings have had only one test against measurement (Sakano et al., arXiv:1205.3005)."}, "notes": ["The bands, and so the gap, were made self-consistent with spin–orbit coupling, with no atom moved.", "The remaining notes are on the crystal's structure and ground state.", "With spin–orbit coupling a gap in r²SCAN+rVV10 is usually too narrow, so it needn't be nearer the real one than the gap without."], "caution": "The crystal's structure or ground state is in some doubt; see the notes after the results.", "values": {"r²SCAN_gap_without_the_coupling_eV": 0.21, "r²SCAN_gap_with_the_coupling_eV": 0.0}, "structure": {"cell": {"a": 13.755, "b": 3.887, "c": 8.716, "beta": 127.55}, "sites": [["Ti", "2a", 0, 0, 0], ["Te", "2a", 0.0513, 0, 0.729], ["Te", "2a", 0.3631, 0, 0.6899], ["Te", "2a", 0.5093, 0, 0.2519], ["Te", "2a", 0.6895, 0, 0.1889], ["Te", "2a", 0.7535, 0, 0.9081]], "relaxed_in": "r²SCAN+rVV10", "starting_structure": "a calculated one from the Alexandria database"}, "ground_state": {"method": "r²SCAN+rVV10", "program": "dft", "energy_above_hull_meV_per_atom": 42, "magnetic_order": "none"}, "notes_on_the_results": {"notes": ["With the coupling any gap is under 0.05 eV in this functional, so there are no band edges to tell of.", "HSE06 with the coupling keeps a gap, of 0.16 eV.", "The remaining notes are on the crystal's structure and ground state.", "Another structure of this formula, one built by analogy with a form of HfTe₅, in space group Cmcm, lies 37 meV per atom below the crystal.", "In r²SCAN+rVV10, a gap as narrow as this crystal's is often half the real one, or less."]}, "run_times": {"this_property": ["r²SCAN single point, 2 runs (6 atoms): 10 s (60 k-points) and 21 s (225 k-points) on 4 vCPUs (AMD EPYC).", "r²SCAN single point with band energies (6 atoms, 135 k-points, bands at 184 k-points): 12 s on 16 vCPUs (AMD EPYC).", "r²SCAN single point with band energies, 3 runs (6 atoms, 135 k-points): from 15 s (bands at 6 k-points) to 21 s (bands at 56 k-points) on 4 vCPUs (AMD EPYC), summing to 55 s.", "r²SCAN+SOC single point with band energies (6 atoms, 81 k-points, with a search for the band edges over many further k-points): 27 s on 16 vCPUs (AMD EPYC).", "Together these used 16 vCPU-minutes."]}}